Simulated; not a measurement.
{"formula": "TaFeRuAl", "space_group": "F-43m", "property": "relaxed structure and formation energy", "method": {"name": "r²SCAN", "program": "dft", "known_error": "On alloys and other crystals with few anions or none in our tests, it missed measured formation enthalpies by 0.05 eV per atom and volumes by 1.5% on average. Its competing phases and elements may have used one too. Put on one zero, their energies agreed within 0.13 meV per atom in nine of ten, but about one magnetic run in fifty ended in another state."}, "notes": ["A learned potential took the relaxation's first steps, and DFT finished it. No distortion of lower symmetry was looked for, except any that an order of spins or orbitals brings, so the crystal may be unstable against one.", "The values with spin–orbit coupling rest on a further run, with no atom moved. All the others leave it out.", "The hull is built from a list of measured and predicted phases of these elements, in the same method. Most of those were relaxed by a learned potential and then loosely by DFT, which in a few left the potential's cell as it was.", "In our tests the cohesive energies of 22 transition metals missed by 0.4 eV per atom on average, and a compound carries its elements' errors in proportion.", "Our list of phases has no other structure of this formula, so none was compared.", "r²SCAN puts the magnetic metals Cr, Fe and Co too low in energy beside many of their compounds, so one that has been made can seem unstable, most of all where that element is among its competing phases. In our tests, the formation energies of CoSb, Co₂P, Zr₂Co, HfCo₂, FeGe, FeSi and Cr₃Si lay about 0.1 to 0.2 eV per atom above measured ones, but those of Pt's alloys with Cr or Fe (CrPt₃, FePt, FePt₃ and Fe₃Pt) lay about as far below.", "In an intermetallic compound, boride, carbide or silicide of a transition metal, the gap in r²SCAN can be too wide as well as too narrow."], "caution": "Some of these results are doubtful; see the notes after them.", "values": {"formation_energy_eV_per_atom": -0.53, "energy_above_hull_meV_per_atom": 31, "cohesive_energy_eV_per_atom": 6.16, "band_gap_eV": 0.49, "gap_is_direct": false, "least_direct_gap_eV": 0.68, "density_g_per_cm3": 11.09, "volume_Å3_per_atom": 13.66, "magnetic_order": "none", "formation_energy_with_spin_orbit_eV_per_atom": -0.533, "band_gap_with_spin_orbit_eV": 0.45, "least_direct_gap_with_spin_orbit_eV": 0.64, "dimensions_of_bonding": 3, "is_polar": false, "nearest_neighbours_Å": {"Fe–Al": 2.61, "Ta–Fe": 2.61, "Ta–Ru": 2.61}, "neighbours": {"Ta": "4 Fe at 2.61 Å, 4 Ru at 2.61 Å and 6 Al at 3.01 Å", "Fe": "4 Al at 2.61 Å, 4 Ta at 2.61 Å and 6 Ru at 3.01 Å", "Ru": "4 Ta at 2.61 Å, 4 Al at 2.61 Å and 6 Fe at 3.01 Å", "Al": "4 Fe at 2.61 Å, 4 Ru at 2.61 Å and 6 Ta at 3.01 Å"}, "lowest_mixture_of_other_formulas": [{"formula": "Fe2TaAl", "space_group": "Fm-3m", "share_of_atoms": 0.5, "formation_energy_eV_per_atom": -0.289, "structure_is_from": "the Materials Project"}, {"formula": "Ru2TaAl", "space_group": "Fm-3m", "share_of_atoms": 0.5, "formation_energy_eV_per_atom": -0.833, "structure_is_from": "the Materials Project"}], "energy_above_that_mixture_meV_per_atom": 31}, "structure": {"cell": {"a": 6.023}, "sites": [["Ta", "4a", 0, 0, 0], ["Fe", "4c", 0.25, 0.25, 0.25], ["Ru", "4d", 0.75, 0.75, 0.75], ["Al", "4b", 0.5, 0.5, 0.5]], "relaxed_in": "r²SCAN", "before_relaxation": {"source": "a calculated one from the Open Quantum Materials Database", "space_group": "F-43m", "cell": {"a": 6.057}, "sites": [["Ta", "4a", 0, 0, 0], ["Fe", "4c", 0.25, 0.25, 0.25], ["Ru", "4d", 0.75, 0.75, 0.75], ["Al", "4b", 0.5, 0.5, 0.5]]}}, "notes_on_the_results": {"notes": ["With a gap as narrow as this crystal's, r²SCAN can put the wrong valley lowest, as it does in Ge.", "The formation energy is relative to bcc Ta, ferromagnetic bcc Fe, hcp Ru and fcc Al.", "No moments survive from a start with parallel spins.", "The band gap is indirect, from Γ to X. The least direct gap lies at Γ."]}, "run_times": {"relaxation_and_ground_state": ["The learned potential PET-OMat, first guess at the structure, which DFT may not use (4 atoms): 8 s on 4 vCPUs (AMD EPYC).", "r²SCAN single point, 4 runs (4 atoms): from 5 s (6×6×6 k-mesh) to 7 s (6×6×6 k-mesh, spin-polarised) on 4 vCPUs (AMD EPYC), summing to 24 s.", "r²SCAN relaxation (4 atoms, 7×7×7 k-mesh, 4 steps): 6 s on 4 vCPUs (AMD EPYC).", "r²SCAN single point with band energies, 2 runs (4 atoms, 432 k-points): 6 s (bands at 84 k-points) and 6 s (bands at 6 k-points) on 4 vCPUs (AMD EPYC).", "r²SCAN+SOC single point with band energies (4 atoms, 6×6×6 k-mesh, bands at 8 k-points): 7 s on 4 vCPUs (AMD EPYC).", "Together these used 3.8 vCPU-minutes."]}}